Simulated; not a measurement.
{"formula": "MnOF", "space_group": "C2/m", "property": "Bader charges", "method": {"name": "r²SCAN+U (U = 1.7 eV on Mn), with Bader's analysis of the density", "program": "our DFT code", "known_error": "In our tests on over 100 crystals, our DFT code's and VASP's mean charges of an element differed by 0.01 e in the median, and by about 0.3 e at most, in perchlorates, where our DFT code's match a calculation with all the electrons."}, "notes": ["Sites are numbered by element in the order of the structure's list, and are given only where an element's atoms differ by 0.05 e or more.", "A Bader charge is not an oxidation state: in a salt it's usually smaller, and in an alloy it also counts how the atoms share the space.", "Our own script averages the atoms' charges, and gives any maximum of the density on a bond between two like atoms of a non-metal or metalloid to those atoms.", "The remaining notes are on the crystal's structure and ground state.", "In our tests on oxides, the gap in r²SCAN with a U missed measured ones by 0.5 eV on average, and was about as often too wide as too narrow.", "r²SCAN+U can choose the wrong magnetic order, or give one to a crystal that really has none.", "With a U, an order of the d orbitals can distort a crystal far more than it really does."], "caution": "The crystal's structure or ground state is in some doubt; see the notes after the results.", "values": {"mean_charges_e": {"Mn": 1.93, "O": -1.16, "F": -0.77}, "charges_of_unlike_sites_e": {"Mn1": 1.95, "Mn2": 1.9}, "mean_basin_volumes_Å3": {"Mn": 8.0, "O": 13.0, "F": 12.5}}, "structure": {"cell": {"a": 7.291, "b": 6.154, "c": 2.985, "beta": 92.3}, "sites": [["Mn", "2a", 0, 0, 0], ["Mn", "2d", 0, 0.5, 0.5], ["O", "4g", 0, 0.3028, 0], ["F", "4i", 0.1884, 0, 0.4759]], "relaxed_in": "r²SCAN+U (U = 1.7 eV on Mn)", "starting_structure": "a calculated one from the Materials Project"}, "ground_state": {"method": "r²SCAN+U", "program": "our DFT code", "energy_above_hull_meV_per_atom": 11, "magnetic_order": "antiferromagnetic", "kind_of_order_is_decided_in_this_method": false}, "notes_on_the_results": {"notes": ["The remaining notes are on the crystal's structure and ground state.", "The crystal's relaxation began in space group Cmmm with 6 atoms in the primitive cell, and didn't keep that symmetry.", "The magnetic order is undecided, since the lowest states are too close to rank with confidence.", "In rougher runs, whose k-points may differ, another magnetic order has nearly the lowest one's energy, and a gap in r²SCAN+U that is about 0.3 eV wider."]}, "run_times": {"this_property": ["Our DFT code, r²SCAN+U single point with Bader charges (12 atoms, 288 k-points, spin-polarised): 32 s on 16 vCPUs (AMD EPYC)."]}}